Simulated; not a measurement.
{"formula": "C17H15NO4S", "space_group": "P-1", "property": "electric field gradients and quadrupole couplings", "method": {"name": "r²SCAN+rVV10", "program": "dft", "known_error": "In our tests on 74 crystals, 83 quadrupole couplings of various elements lay typically 10% from the measured ones, and within 25% four times in five, though small ones can be far off."}, "notes": ["The gradients are for atoms at rest. Vzz is the tensor's principal value of largest size. A coupling is the size of eQVzz/h, for the isotope's tabulated quadrupole moment Q (Stone, IAEA, INDC(NDS)-0833, 2021). A site's number counts its element's sites in the structure's order.", "Our tests had no ²H, and no ¹⁴N in a molecule. Where water or a CH₃, NH₃ or NH₄ group turns, a measured coupling is an average, and can be far smaller.", "The remaining notes are on the crystal's structure and ground state.", "In a crystal of molecules, the gap in r²SCAN+rVV10 was typically 35 to 45% narrower than by G₀W₀ in our tests."], "caution": "Some of these results are doubtful; see the notes after them.", "structure": {"cell": {"a": 5.734, "b": 8.008, "c": 15.81, "alpha": 101.75, "beta": 89.88, "gamma": 99.86}, "sites": [["C", "2i", 0.0313, 0.1521, 0.4354], ["C", "2i", 0.0371, 0.2811, 0.518], ["C", "2i", 0.0395, 0.3948, 0.8993], ["C", "2i", 0.0632, 0.5339, 0.6698], ["C", "2i", 0.0987, 0.1171, 0.9248], ["C", "2i", 0.1129, 0.9577, 0.1201], ["C", "2i", 0.1513, 0.5727, 0.3587], ["C", "2i", 0.1648, 0.6988, 0.4341], ["C", "2i", 0.1736, 0.2944, 0.9346], ["C", "2i", 0.1703, 0.6825, 0.146], ["C", "2i", 0.185, 0.0567, 0.6918], ["C", "2i", 0.2066, 0.942, 0.6041], ["C", "2i", 0.2521, 0.3886, 0.5475], ["C", "2i", 0.2521, 0.8615, 0.157], ["C", "2i", 0.2657, 0.5144, 0.6227], ["C", "2i", 0.4225, 0.1469, 0.7357], ["C", "2i", 0.4636, 0.9494, 0.209], ["H", "2i", 0.0727, 0.6336, 0.7282], ["H", "2i", 0.0994, 0.5331, 0.9075], ["H", "2i", 0.0809, 0.1552, 0.6843], ["H", "2i", 0.0854, 0.9784, 0.7331], ["H", "2i", 0.2024, 0.0364, 0.9503], ["H", "2i", 0.2728, 0.6031, 0.1728], ["H", "2i", 0.308, 0.5553, 0.322], ["H", "2i", 0.2919, 0.0191, 0.5588], ["H", "2i", 0.3326, 0.7818, 0.4558], ["H", "2i", 0.3216, 0.8478, 0.6079], ["H", "2i", 0.3388, 0.3537, 0.97], ["H", "2i", 0.4061, 0.3726, 0.509], ["H", "2i", 0.4044, 0.2724, 0.7756], ["H", "2i", 0.432, 0.5996, 0.6442], ["H", "2i", 0.4468, 0.823, 0.3122], ["O", "2i", 0.174, 0.1361, 0.1334], ["O", "2i", 0.2154, 0.1243, 0.4004], ["O", "2i", 0.4579, 0.3915, 0.192], ["O", "2i", 0.4374, 0.8129, 0.9344], ["N", "2i", 0.4438, 0.8893, 0.7887], ["S", "2i", 0.4542, 0.2169, 0.1477]], "relaxed_in": "r²SCAN+rVV10", "starting_structure": "a measured one from the Crystallography Open Database"}, "values": {"sites": {"C1": {"Vzz_1e21_V_per_m2": 5.11, "asymmetry": 0.17}, "C2": {"Vzz_1e21_V_per_m2": 2.43, "asymmetry": 0.38}, "C3": {"Vzz_1e21_V_per_m2": 2.95, "asymmetry": 0.05}, "C4": {"Vzz_1e21_V_per_m2": 3.51, "asymmetry": 0.06}, "C5": {"Vzz_1e21_V_per_m2": 2.54, "asymmetry": 0.33}, "C6": {"Vzz_1e21_V_per_m2": -3.96, "asymmetry": 0.53}, "C7": {"Vzz_1e21_V_per_m2": 3.07, "asymmetry": 0.05}, "C8": {"Vzz_1e21_V_per_m2": 3.2, "asymmetry": 0.15}, "C9": {"Vzz_1e21_V_per_m2": 3.59, "asymmetry": 0.08}, "C10": {"Vzz_1e21_V_per_m2": 3.46, "asymmetry": 0.29}, "C11": {"Vzz_1e21_V_per_m2": 0.99, "asymmetry": 0.95}, "C12": {"Vzz_1e21_V_per_m2": -0.52, "asymmetry": 0.68}, "C13": {"Vzz_1e21_V_per_m2": 3.41, "asymmetry": 0.07}, "C14": {"Vzz_1e21_V_per_m2": 1.45, "asymmetry": 0.61}, "C15": {"Vzz_1e21_V_per_m2": 3.14, "asymmetry": 0.03}, "C16": {"Vzz_1e21_V_per_m2": 0.98, "asymmetry": 0.32}, "C17": {"Vzz_1e21_V_per_m2": 4.65, "asymmetry": 0.38}, "H1": {"Vzz_1e21_V_per_m2": 2.85, "asymmetry": 0.04, "isotope": "2H", "quadrupole_coupling_size_MHz": 0.197, "highest_NQR_line_MHz": 0.15}, "H2": {"Vzz_1e21_V_per_m2": 2.85, "asymmetry": 0.06, "isotope": "2H", "quadrupole_coupling_size_MHz": 0.197, "highest_NQR_line_MHz": 0.151}, "H3": {"Vzz_1e21_V_per_m2": 2.74, "asymmetry": 0.03, "isotope": "2H", "quadrupole_coupling_size_MHz": 0.189, "highest_NQR_line_MHz": 0.144}, "H4": {"Vzz_1e21_V_per_m2": 2.79, "asymmetry": 0.04, "isotope": "2H", "quadrupole_coupling_size_MHz": 0.193, "highest_NQR_line_MHz": 0.147}, "H5": {"Vzz_1e21_V_per_m2": 2.79, "asymmetry": 0.05, "isotope": "2H", "quadrupole_coupling_size_MHz": 0.193, "highest_NQR_line_MHz": 0.147}, "H6": {"Vzz_1e21_V_per_m2": 2.8, "asymmetry": 0.07, "isotope": "2H", "quadrupole_coupling_size_MHz": 0.194, "highest_NQR_line_MHz": 0.149}, "H7": {"Vzz_1e21_V_per_m2": 2.86, "asymmetry": 0.05, "isotope": "2H", "quadrupole_coupling_size_MHz": 0.198, "highest_NQR_line_MHz": 0.15}, "H8": {"Vzz_1e21_V_per_m2": 2.69, "asymmetry": 0.04, "isotope": "2H", "quadrupole_coupling_size_MHz": 0.186, "highest_NQR_line_MHz": 0.142}, "H9": {"Vzz_1e21_V_per_m2": 2.88, "asymmetry": 0.06, "isotope": "2H", "quadrupole_coupling_size_MHz": 0.199, "highest_NQR_line_MHz": 0.152}, "H10": {"Vzz_1e21_V_per_m2": 2.7, "asymmetry": 0.05, "isotope": "2H", "quadrupole_coupling_size_MHz": 0.186, "highest_NQR_line_MHz": 0.142}, "H11": {"Vzz_1e21_V_per_m2": 2.85, "asymmetry": 0.04, "isotope": "2H", "quadrupole_coupling_size_MHz": 0.197, "highest_NQR_line_MHz": 0.15}, "H12": {"Vzz_1e21_V_per_m2": 2.87, "asymmetry": 0.03, "isotope": "2H", "quadrupole_coupling_size_MHz": 0.198, "highest_NQR_line_MHz": 0.15}, "H13": {"Vzz_1e21_V_per_m2": 2.68, "asymmetry": 0.06, "isotope": "2H", "quadrupole_coupling_size_MHz": 0.185, "highest_NQR_line_MHz": 0.142}, "H14": {"Vzz_1e21_V_per_m2": 2.84, "asymmetry": 0.05, "isotope": "2H", "quadrupole_coupling_size_MHz": 0.196, "highest_NQR_line_MHz": 0.149}, "H15": {"Vzz_1e21_V_per_m2": 2.69, "asymmetry": 0.05, "isotope": "2H", "quadrupole_coupling_size_MHz": 0.186, "highest_NQR_line_MHz": 0.141}, "O1": {"Vzz_1e21_V_per_m2": 15.5, "asymmetry": 0.8, "isotope": "17O", "quadrupole_coupling_size_MHz": 9.58, "highest_NQR_line_MHz": 2.62}, "O2": {"Vzz_1e21_V_per_m2": -18.1, "asymmetry": 0.29, "isotope": "17O", "quadrupole_coupling_size_MHz": 11.2, "highest_NQR_line_MHz": 3.3}, "O3": {"Vzz_1e21_V_per_m2": 12.1, "asymmetry": 0.17, "isotope": "17O", "quadrupole_coupling_size_MHz": 7.5, "highest_NQR_line_MHz": 2.24}, "O4": {"Vzz_1e21_V_per_m2": 11.3, "asymmetry": 0.19, "isotope": "17O", "quadrupole_coupling_size_MHz": 6.98, "highest_NQR_line_MHz": 2.08}, "N": {"Vzz_1e21_V_per_m2": -6.34, "asymmetry": 0.87, "Vzz_axis": "at 49° to its shortest bond (to C)", "isotope": "14N", "quadrupole_coupling_size_MHz": 3.13, "highest_NQR_line_MHz": 3.03}, "S": {"Vzz_1e21_V_per_m2": 8.67, "asymmetry": 0.27, "isotope": "33S", "quadrupole_coupling_size_MHz": 14.6, "highest_NQR_line_MHz": 7.36}}}, "ground_state": {"method": "r²SCAN+rVV10", "program": "dft", "energy_above_hull_meV_per_atom": 228, "magnetic_order": "none"}, "notes_on_the_results": {"notes": ["By Löwdin's projections, N's p orbital along the axis of Vzz holds 1.57 electrons, and the two across it 1.25 each on average. These counts move charge from anions to cations, so they compare only between sites with like neighbours, and to about 0.03 electron. In our tests such counts followed large changes of a gradient, but not always those of about 10%.", "Where the asymmetry is near 1, Vzz's sign and axis say little.", "The remaining notes are on the crystal's structure and ground state.", "Its volume ends 8% smaller than in the measured structure from which it began. The calculation leaves out thermal and zero-point expansion."]}, "run_times": {"this_property": ["r²SCAN+rVV10 single point with electric field gradients (76 atoms, 64 k-points): 55 s on 16 vCPUs (Intel Xeon).", "r²SCAN+rVV10 single point (76 atoms, 64 k-points): 1.7 min on 16 vCPUs (Intel Xeon).", "Together these used 42 vCPU-minutes."]}}